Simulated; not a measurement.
{"material": "amorphous Zn₆₀Ga₁₅Sn₁₄In₁₁ oxide", "nominal_atomic_percent": {"Ga": 6.61, "In": 4.85, "O": 55.95, "Sn": 6.17, "Zn": 26.43}, "how_its_cells_were_made": "The learned potential PET-MAD-S 1.6 cooled 6 melts of about 101 atoms (starting temperature 2400 to 2800 K) at 53 to 61 K/ps, with its pressure corrected to DFT's, to 45% of their starting temperature, and then to 300 K in a few ps. VASP, in r²SCAN+rVV10 without spin, then relaxed each glass's atoms and volume at 0 K. Springs kept the hot anions from pairing. So fast a quench leaves more disorder than a real glass has, and the composition may really crystallise or unmix.", "cell": "Number 5 of 6. One cell's values scatter about the glass's.", "atoms_in_the_cell": {"Ga": 7, "In": 5, "O": 57, "Sn": 6, "Zn": 27}, "structure": {"method": "A learned potential's quench, last relaxed in r²SCAN+rVV10 by our DFT code.", "cubic_cell_side_angstrom": 10.76, "positions_angstrom": {"Ga": [[10.31, 6.66, 0.63], [7.38, 1.34, 2.64], [10.4, 1.68, 1.52], [9.3, 6.74, 8.6], [2.34, 5.08, 0.82], [0.64, 10.6, 4.18], [9.9, 2.14, 8.72]], "In": [[1.67, 6.84, 6.37], [6.24, 9.86, 5.26], [6.78, 4.46, 7.98], [4.93, 10.1, 2.28], [8.9, 2.07, 5.38]], "O": [[4.83, 8.61, 3.99], [3.17, 9.11, 1.77], [0.86, 2.7, 9.27], [10.18, 5.17, 8.29], [5.51, 9.87, 0.25], [10.47, 9.43, 5.28], [9.17, 0.84, 2.63], [8.75, 6.63, 10.36], [10.14, 6.3, 2.46], [8.89, 9.32, 0.63], [3.62, 8.24, 9.62], [10.26, 8.34, 8.56], [6.66, 7.85, 5.79], [7.99, 6.18, 7.4], [9.47, 1.77, 10.69], [1.63, 4.49, 6.89], [4.8, 3.58, 7.54], [7.15, 3.27, 6.24], [10.02, 4.03, 4.65], [10.19, 2.62, 6.93], [7.12, 9.03, 8.82], [3.64, 1.8, 10.34], [1.72, 7.22, 4.31], [3.07, 4.75, 9.84], [7.69, 2.86, 3.63], [1.19, 10.3, 9.94], [1.79, 8.99, 7.22], [7.68, 0.41, 6.09], [6.16, 4.02, 10.11], [8.28, 3.1, 8.83], [4.85, 5.05, 4.56], [2.48, 10.36, 4.57], [0.22, 1.52, 4.67], [8.04, 4.55, 1.23], [4.76, 0.76, 5.62], [5.78, 6.27, 8.89], [4.76, 9.28, 7.07], [2.6, 3.04, 4.88], [6.75, 10.49, 3.24], [1.28, 0.92, 1.73], [3.49, 6.21, 1.65], [8.53, 8.21, 3.66], [0.66, 5.22, 0.09], [6.24, 7.34, 1.14], [10.55, 3.37, 2.17], [0.29, 9.34, 2.81], [5.96, 0.86, 8.6], [9.6, 0.28, 8.34], [4.35, 1.3, 2.54], [2.35, 1.08, 7.38], [2.57, 3.76, 2.11], [7.66, 5.64, 3.93], [10.25, 6.68, 5.73], [6.74, 1.7, 0.97], [1.79, 6.61, 8.48], [0.85, 7.93, 0.33], [3.73, 6.39, 6.57]], "Sn": [[9.09, 4.52, 2.95], [3.2, 10.32, 6.47], [7.82, 3.03, 10.75], [10.52, 7.73, 3.98], [1.59, 8.44, 9.26], [1.22, 4.64, 8.92]], "Zn": [[6.52, 4.12, 4.63], [10.26, 4.66, 6.43], [6.53, 7.6, 7.7], [8.92, 9.7, 2.48], [2.1, 1.17, 9.31], [1.3, 2.36, 6.32], [7.2, 8.77, 0.02], [5.74, 1.89, 6.92], [9.87, 10.01, 9.99], [2.9, 8.49, 3.57], [5.42, 0.99, 10.48], [10.43, 9.69, 7.12], [7.17, 7.16, 2.77], [3.58, 4.35, 6.16], [4.95, 7.02, 5.21], [1.4, 9.74, 1.19], [1.02, 3.2, 3.69], [7.65, 0.02, 8.03], [2.91, 1.94, 1.41], [3.65, 1.58, 4.24], [4.19, 7.75, 0.71], [3.82, 4.9, 3.04], [6.77, 5.88, 10.71], [8.25, 6.77, 5.5], [3.89, 6.47, 8.59], [5.13, 9.57, 8.99], [4.38, 3.37, 9.45]]}}, "density": {"method": "The volume that VASP's r²SCAN+rVV10 gave after the learned potential's quench.", "known_error": "It was 4% from the measured density (root mean square) in 45 oxide glasses and dense films.", "g_per_cm3": 5.93}, "thermal_conductivity": {"method": "Calculated by the harmonic theory of Allen and Feldman, in r²SCAN+rVV10 without spin, by our plane-wave PAW DFT code. That relaxed the cell's atoms again at its volume, to 0.003 eV/Å, and found its force constants by perturbation theory, at 500 eV and Γ. They were interpolated to 4×4×4 wavevectors, with the long-ranged forces of the Born charges. A mode's diffusivity sums its couplings to the others by the heat flux, and we gave that sum's delta function a Gaussian's standard deviation of 0.94 meV, which is four spacings of the lower half of the modes. The modes have Bose–Einstein statistics, and the structure is frozen at every temperature. Anharmonicity, the long free paths of sound waves, any electrons' heat and a film's interfaces are left out.", "known_error": "It usually reads low, and it failed its check on films. For about 55 bulk oxide glasses at room temperature, it gave a median 0.8 of the measured value, and 0.65 to 1.1 for eight in ten. About a quarter of those were measured as diffusivities, which we multiplied by our own heat capacities. For 19 oxide and nitride films the median was 0.8 too, but that range was 0.5 to 1.6, and it predicted the changes between one laboratory's films no better than assuming none. In–Zn and In–Ga–Zn oxides read 0.45 to 0.75, and no oxide of Hf or Zr could be checked. Other temperatures are nearly unchecked, and the cold values can be much lower still, as Si₃N₄'s was at 100 K.", "at_300_k_w_per_m_k": 0.798, "along_x_y_and_z_at_300_k_w_per_m_k": [0.748, 0.773, 0.873], "by_temperature_w_per_m_k": {"100 K": 0.464, "150 K": 0.601, "200 K": 0.693, "250 K": 0.755, "300 K": 0.798, "400 K": 0.849, "500 K": 0.877, "600 K": 0.893}}, "dielectric_response": {"method": "Perturbation theory in r²SCAN+rVV10 by our DFT code, on a shifted 2×2×2 mesh, with the ions' part from the harmonic modes at Γ. One soft mode can dominate that part in a cell.", "known_error": "These weren't themselves checked against measurements. In 356 oxide cells both constants were a median 2% above those of a method in VASP, whose static constant erred by about 25% against measured oxides. That one was 1.6 to 1.8 times too high for five of nine films with much La or Zr, and only 0.4 to 0.6 of the four highest measured constants, those of Nb₂O₅, SrTa₂O₆, LaLuO₃ and a bismuth borate.", "electronic_dielectric_constant": 4.2, "static_dielectric_constant": 13.2, "mean_born_charges_e": {"Ga": 2.89, "In": 3.25, "O": -2.06, "Sn": 3.86, "Zn": 2.13}}, "run_times": ["r²SCAN+rVV10 relaxation, perturbation theory with a field and Allen–Feldman sums in our DFT code (102 atoms): 590 s on 16 vCPUs (AMD EPYC)."]}